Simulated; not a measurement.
{"formula": "Cs2KMoF6", "space_group": "Fm-3m", "property": "quasiparticle band gap", "method": {"name": "G₀W₀ from r²SCAN, without phonons or spin–orbit coupling, but for the values that name the coupling", "program": "VASP 6.6.1", "known_error": "We have no test on such magnets, and in our tests on 16 magnetic insulators of 3d metals, G₀W₀ from r²SCAN missed the measured gap, mostly an optical one, by 0.35 eV on average and by 1.1 at worst, and was usually too narrow."}, "notes": ["The d orbitals of Mo are filled as in the ground state, but neither r²SCAN nor G₀W₀ has a U.", "The least direct gap is taken within one spin.", "Excitations within a partly filled d shell can absorb light far below this gap.", "VASP gives the quasiparticle levels, in the ground state's magnetic order, and our own scripts extrapolate them in k-points and basis and interpolate them between k-points.", "The remaining notes are on the crystal's structure and ground state.", "The gap in r²SCAN+U may be too narrow, but a U on Mo or W can also open a gap in a crystal that is really a metal.", "r²SCAN+U can choose the wrong magnetic order, or give one to a crystal that really has none."], "caution": "The crystal's structure or ground state is in some doubt; see the notes after the results.", "values": {"band_gap_eV": 5.96, "gap_type": "indirect", "valence_top_at": "X", "conduction_bottom_at": "Γ", "least_direct_gap_eV": 6.08, "least_direct_gap_at": "Γ", "numerical_error_eV": 0.1, "band_gap_with_spin_orbit_eV": 5.91, "band_gap_in_r²SCAN_eV": 3.06, "distance_between_the_two_spins'_valence_tops_eV": 4.7, "distance_between_the_two_spins'_conduction_bottoms_eV": 0.11, "quasiparticle_weight_at_valence_top": 0.82, "quasiparticle_weight_at_conduction_bottom": 0.88}, "structure": {"cell": {"a": 9.219}, "sites": [["Cs", "8c", 0.25, 0.25, 0.25], ["K", "4a", 0, 0, 0], ["Mo", "4b", 0.5, 0.5, 0.5], ["F", "24e", 0.2758, 0, 0]], "relaxed_in": "r²SCAN+U (U = 2.7 eV on Mo)", "starting_structure": "a calculated one from the Materials Project"}, "ground_state": {"method": "r²SCAN+U", "program": "our DFT code", "energy_above_hull_meV_per_atom": 0, "band_gap_eV": 4.5, "magnetic_order": "ferromagnetic", "kind_of_order_is_decided_in_this_method": false}, "notes_on_the_results": {"notes": ["Both edges belong to the majority spin.", "The valence top of the majority spin lies 4.70 eV above the other spin's, and the conduction bottom of the majority spin lies 0.11 eV below the other spin's. The two bottoms lie 0.19 eV apart in r²SCAN+U and 0.21 eV apart in r²SCAN (with the other spin's lower).", "By their charge within the atoms' spheres, the states at the top are 68% Mo d and 16% F p, and those at the bottom 7% F s. Those at the other spin's bottom are 7% F s. At the bottom and the other spin's bottom, most of the charge lies between the spheres. At the k-points that were calculated, the lowest empty level with 35% or more of its charge in d orbitals lies 0.36 eV above the bottom. It has 68% in them, with most on Mo. In r²SCAN a d level is the lowest. In these runs r²SCAN's own gap is 3.06 eV, and these two states lie 3.27 eV apart in it. The electrons' permittivity ε∞, in the RPA on r²SCAN's orbitals, is 2.2 on the finest mesh. The quasiparticles' weights Z are 0.82 at the top and 0.88 at the bottom.", "Convergence: meshes of 4 and 32 k-points, with the screening and the empty bands cut off at 100 eV, put the two edge states 5.40 eV apart. Extrapolating the mesh changes that by 0.00 eV, and extrapolating the basis by +0.56 eV. These steps are numerical, and only their sum is G₀W₀'s gap. The basis's effect was found on a coarse mesh, with cutoffs of up to 400 eV, and carried to these states by a fit on their orbitals. The gap's numerical error is about ±0.10 eV, mostly from the basis. The error of the conduction bottoms' distance is about ±0.06 eV.", "With spin–orbit coupling and the spins along c, the gap is 5.91 eV, the two spins' conduction bottoms lie 0.11 eV apart and the lowest empty d level lies 0.31 eV above the bottom. The shifts are those of like states in PBEsol+U, at the edges' k-points and others near them in energy. They are found in a fixed potential, so any reordering of the d orbitals is left out. Self-consistent r²SCAN+U was tried first, but didn't finish, or didn't reach this state or find its like levels.", "The remaining notes are on the crystal's structure and ground state.", "The magnetic order is undecided, since the lowest states are too close to rank with confidence.", "The gap depends on the order: in r²SCAN+U and on the same k-points, another state, with opposed spins and no net moment, has a gap that is 0.09 eV wider."]}, "run_times": {"this_property": ["Our DFT code, r²SCAN+U single point with band energies (10 atoms, 6×6×6 k-mesh, bands at 2 k-points, spin-polarised): 25 s on 4 vCPUs (Intel Xeon)."]}}